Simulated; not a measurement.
{"material": "amorphous Si₀.₉Nb₀.₁O₂.₀₅ on 4H-SiC", "family": "amorphous insulators on GaN and silicon carbide", "design": {"channel": "4H-SiC", "host": "Si", "guest": "Nb", "share": 0.1, "nitrogen": 0}, "what": "one periodic stack of amorphous Si₀.₉Nb₀.₁O₂.₀₅ and 4H-SiC(0001), with two interfaces", "formula": "Nb4C120H24O84Si151", "method": "Quenched from the melt with the learned potential PET-MAD, and partly relaxed in r²SCAN with the channel's inner planes held. The barriers use this stack's line-up, HSE06 edges for the channel, and dielectric-dependent PBE0 edges for the vibrating glass. The channel is two mirrored halves, whose backs are capped with hydrogen and face each other across a gap.", "check_against_measurements": {"summary": "Barriers for holes were compared with 18 photoemission values from three groups, mostly of simple oxides on GaN. A change of insulator within one group's values was 0.63 eV off, against 1.03 eV for predicting no change, but among the metal oxides alone it was hardly better than predicting no change. Barriers for electrons failed the same check (1.6 eV off, no better than no change), and oxynitrides, the interface's own dipole and the other properties are unchecked.", "properties": {"barrier for holes": {"bar": "missed, with an error in a change of 0.63 eV, where 0.5 was allowed and predicting no change gives 1.03", "least_change_taken_as_resolved": "0.65 eV"}}, "failed": {"barrier for electrons": "an error in a change of 1.63 eV, against a bar of 0.50 and 1.60 for predicting no change"}}, "known_limit": "Against 12 measured cases on GaN and SiC, ten of this method's conduction edges were within about 0.8 eV, as often high as low. MgO's was about 3 eV too low, and that of an oxide of Al and Ti 1.5 eV too high. So a change in the barrier for electrons between insulators was no better than predicting none.", "caveats": ["By our own rule, a cell is partly crystallised if its cations' strongest Bragg peak is over half a perfect crystal's. Glassy ones have 0.15 to 0.4 of it, and some lie between.", "The hybrid's gaps of these glasses can miss those of real films by about 2 eV either way. Silica's is 9.9 eV against a measured 8.9 (Afanas'ev and Stesmans, 2000), and MgO's barriers on GaN are 2.3 eV for holes and 0.1 for electrons, against a measured 1.2 and 2.8 (Supardan and colleagues, 2019)."], "against_photoemission": "This very pair wasn't compared. In the check's SiO₂ on 4H-SiC, the insulator's conduction edge over the channel's valence edge is 0.13 eV above one group's measured value, and the barrier for holes is 0.88 eV above one group's measured value. This design may miss by another amount.", "quench_ps": 13.8, "partly_crystallised": false, "strongest_bragg_peak_of_the_cations": 0.21, "barriers_ev": {"electrons": 0.788, "holes": 4.683}, "r2scan_gap_at_one_k_point_ev": 0.182, "largest_force_left_ev_angstrom": 0.136, "structure_from_learned_potential": {"lattice_angstrom": [[9.228, 5.328, 0.0], [-9.228, 5.328, 0.0], [0.0, 0.0, 46.069]], "sites_fractional": [["Si", 0.9906, 0.4937, 0.5967], ["Si", 0.1619, 0.8412, 0.5953], ["Si", 0.998, 0.0039, 0.592], ["Si", 0.1658, 0.3324, 0.5966], ["Si", 0.3307, 0.6812, 0.5988], ["Si", 0.333, 0.1707, 0.593], ["Si", 0.503, 0.5039, 0.5985], ["Si", 0.6675, 0.8416, 0.5961], ["Si", 0.5043, 0.009, 0.595], ["Si", 0.667, 0.3372, 0.594], ["Si", 0.8359, 0.6705, 0.5942], ["Si", 0.8337, 0.1668, 0.5928], ["C", 0.16, 0.6681, 0.5838], ["C", 0.3336, 0.0027, 0.5813], ["C", 0.167, 0.1714, 0.5794], ["C", 0.3337, 0.5071, 0.5859], ["C", 0.4984, 0.8373, 0.582], ["C", 0.5004, 0.3388, 0.5816], ["C", 0.6659, 0.6703, 0.5831], ["C", 0.8312, 0.0003, 0.5795], ["C", 0.6687, 0.1721, 0.58], ["C", 0.8331, 0.5027, 0.5805], ["C", 0.9981, 0.8369, 0.5798], ["C", 0.0027, 0.3357, 0.5816], ["Si", 0.1653, 0.6666, 0.5415], ["Si", 0.3334, 0.0001, 0.5404], ["Si", 0.1666, 0.1679, 0.5395], ["Si", 0.3336, 0.5018, 0.542], ["Si", 0.4993, 0.8335, 0.541], ["Si", 0.5002, 0.3349, 0.5405], ["Si", 0.6659, 0.667, 0.5412], ["Si", 0.8324, 0.9995, 0.5395], ["Si", 0.6667, 0.1674, 0.5398], ["Si", 0.8337, 0.5004, 0.5401], ["Si", 0.9998, 0.8336, 0.5396], ["Si", 0.001, 0.334, 0.5406], ["C", 0.1667, 0.5, 0.5267], ["C", 0.3333, 0.8333, 0.5267], ["C", 0.1667, 1.0, 0.5267], ["C", 0.3333, 0.3333, 0.5267], ["C", 0.5, 0.6667, 0.5267], ["C", 0.5, 0.1667, 0.5267], ["C", 0.6667, 0.5, 0.5267], ["C", 0.8333, 0.8333, 0.5267], ["C", 0.6667, 1.0, 0.5267], ["C", 0.8333, 0.3333, 0.5267], ["C", 0.0, 0.6667, 0.5267], ["C", 0.0, 0.1667, 0.5267], ["Si", 0.1667, 0.5, 0.4855], ["Si", 0.3333, 0.8333, 0.4855], ["Si", 0.1667, 1.0, 0.4855], ["Si", 0.3333, 0.3333, 0.4855], ["Si", 0.5, 0.6667, 0.4855], ["Si", 0.5, 0.1667, 0.4855], ["Si", 0.6667, 0.5, 0.4855], ["Si", 0.8333, 0.8333, 0.4855], ["Si", 0.6667, 1.0, 0.4855], ["Si", 0.8333, 0.3333, 0.4855], ["Si", 0.0, 0.6667, 0.4855], ["Si", 0.0, 0.1667, 0.4855], ["C", 0.1667, 0.6667, 0.4719], ["C", 0.3333, 0.0, 0.4719], ["C", 0.1667, 0.1667, 0.4719], ["C", 0.3333, 0.5, 0.4719], ["C", 0.5, 0.8333, 0.4719], ["C", 0.5, 0.3333, 0.4719], ["C", 0.6667, 0.6667, 0.4719], ["C", 0.8333, 0.0, 0.4719], ["C", 0.6667, 0.1667, 0.4719], ["C", 0.8333, 0.5, 0.4719], ["C", 0.0, 0.8333, 0.4719], ["C", 0.0, 0.3333, 0.4719], ["Si", 0.1667, 0.6667, 0.4309], ["Si", 0.3333, 0.0, 0.4309], ["Si", 0.1667, 0.1667, 0.4309], ["Si", 0.3333, 0.5, 0.4309], ["Si", 0.5, 0.8333, 0.4309], ["Si", 0.5, 0.3333, 0.4309], ["Si", 0.6667, 0.6667, 0.4309], ["Si", 0.8333, 0.0, 0.4309], ["Si", 0.6667, 0.1667, 0.4309], ["Si", 0.8333, 0.5, 0.4309], ["Si", 0.0, 0.8333, 0.4309], ["Si", 0.0, 0.3333, 0.4309], ["C", 1.0, 0.5, 0.4173], ["C", 0.1667, 0.8333, 0.4173], ["C", 0.0, 0.0, 0.4173], ["C", 0.1667, 0.3333, 0.4173], ["C", 0.3333, 0.6667, 0.4173], ["C", 0.3333, 0.1667, 0.4173], ["C", 0.5, 0.5, 0.4173], ["C", 0.6667, 0.8333, 0.4173], ["C", 0.5, 1.0, 0.4173], ["C", 0.6667, 0.3333, 0.4173], ["C", 0.8333, 0.6667, 0.4173], ["C", 0.8333, 0.1667, 0.4173], ["Si", 1.0, 0.5, 0.3762], ["Si", 0.1667, 0.8333, 0.3762], ["Si", 0.0, 0.0, 0.3762], ["Si", 0.1667, 0.3333, 0.3762], ["Si", 0.3333, 0.6667, 0.3762], ["Si", 0.3333, 0.1667, 0.3762], ["Si", 0.5, 0.5, 0.3762], ["Si", 0.6667, 0.8333, 0.3762], ["Si", 0.5, 1.0, 0.3762], ["Si", 0.6667, 0.3333, 0.3762], ["Si", 0.8333, 0.6667, 0.3762], ["Si", 0.8333, 0.1667, 0.3762], ["C", 0.1667, 0.6667, 0.3625], ["C", 0.3333, 0.0, 0.3625], ["C", 0.1667, 0.1667, 0.3625], ["C", 0.3333, 0.5, 0.3625], ["C", 0.5, 0.8333, 0.3625], ["C", 0.5, 0.3333, 0.3625], ["C", 0.6667, 0.6667, 0.3625], ["C", 0.8333, 0.0, 0.3625], ["C", 0.6667, 0.1667, 0.3625], ["C", 0.8333, 0.5, 0.3625], ["C", 0.0, 0.8333, 0.3625], ["C", 0.0, 0.3333, 0.3625], ["H", 0.1667, 0.6667, 0.3393], ["H", 0.3333, 0.0, 0.3393], ["H", 0.1667, 0.1667, 0.3393], ["H", 0.3333, 0.5, 0.3393], ["H", 0.5, 0.8333, 0.3393], ["H", 0.5, 0.3333, 0.3393], ["H", 0.6667, 0.6667, 0.3393], ["H", 0.8333, 0.0, 0.3393], ["H", 0.6667, 0.1667, 0.3393], ["H", 0.8333, 0.5, 0.3393], ["H", 0.0, 0.8333, 0.3393], ["H", 0.0, 0.3333, 0.3393], ["Si", 0.9981, 0.4986, 0.0023], ["Si", 0.1605, 0.8333, 0.0004], ["Si", 0.9967, 0.9976, 0.0004], ["Si", 0.1626, 0.3326, 0.0014], ["Si", 0.331, 0.6733, 0.9981], ["Si", 0.3262, 0.161, 0.0006], ["Si", 0.4955, 0.4953, 0.9991], ["Si", 0.6664, 0.8389, 0.9957], ["Si", 0.4985, 0.0049, 0.0021], ["Si", 0.6696, 0.33, 0.004], ["Si", 0.8218, 0.6543, 0.9982], ["Si", 0.8345, 0.1688, 0.002], ["C", 0.1651, 0.6686, 0.0133], ["C", 0.3281, 0.9977, 0.0148], ["C", 0.1634, 0.1659, 0.0143], ["C", 0.3321, 0.5028, 0.0118], ["C", 0.5003, 0.8352, 0.0121], ["C", 0.497, 0.3296, 0.0134], ["C", 0.6612, 0.6673, 0.0111], ["C", 0.8306, 0.9984, 0.0126], ["C", 0.6677, 0.1647, 0.016], ["C", 0.8329, 0.4999, 0.0153], ["C", 0.9907, 0.8268, 0.0131], ["C", 0.9994, 0.3337, 0.0161], ["Si", 0.1669, 0.6674, 0.0546], ["Si", 0.3321, 0.9995, 0.0552], ["Si", 0.166, 0.1664, 0.055], ["Si", 0.3336, 0.5012, 0.054], ["Si", 0.5005, 0.8331, 0.0539], ["Si", 0.4989, 0.3326, 0.0547], ["Si", 0.6658, 0.6676, 0.0535], ["Si", 0.8324, 0.9989, 0.0543], ["Si", 0.6671, 0.1663, 0.0559], ["Si", 0.8338, 0.5009, 0.0555], ["Si", 0.9977, 0.8315, 0.0543], ["Si", 0.9998, 0.3332, 0.0558], ["C", 0.1667, 0.5, 0.0682], ["C", 0.3333, 0.8333, 0.0682], ["C", 0.1667, 1.0, 0.0682], ["C", 0.3333, 0.3333, 0.0682], ["C", 0.5, 0.6667, 0.0682], ["C", 0.5, 0.1667, 0.0682], ["C", 0.6667, 0.5, 0.0682], ["C", 0.8333, 0.8333, 0.0682], ["C", 0.6667, 1.0, 0.0682], ["C", 0.8333, 0.3333, 0.0682], ["C", 0.0, 0.6667, 0.0682], ["C", 0.0, 0.1667, 0.0682], ["Si", 0.1667, 0.5, 0.1093], ["Si", 0.3333, 0.8333, 0.1093], ["Si", 0.1667, 1.0, 0.1093], ["Si", 0.3333, 0.3333, 0.1093], ["Si", 0.5, 0.6667, 0.1093], ["Si", 0.5, 0.1667, 0.1093], ["Si", 0.6667, 0.5, 0.1093], ["Si", 0.8333, 0.8333, 0.1093], ["Si", 0.6667, 1.0, 0.1093], ["Si", 0.8333, 0.3333, 0.1093], ["Si", 0.0, 0.6667, 0.1093], ["Si", 0.0, 0.1667, 0.1093], ["C", 0.1667, 0.6667, 0.123], ["C", 0.3333, 0.0, 0.123], ["C", 0.1667, 0.1667, 0.123], ["C", 0.3333, 0.5, 0.123], ["C", 0.5, 0.8333, 0.123], ["C", 0.5, 0.3333, 0.123], ["C", 0.6667, 0.6667, 0.123], ["C", 0.8333, 0.0, 0.123], ["C", 0.6667, 0.1667, 0.123], ["C", 0.8333, 0.5, 0.123], ["C", 0.0, 0.8333, 0.123], ["C", 0.0, 0.3333, 0.123], ["Si", 0.1667, 0.6667, 0.164], ["Si", 0.3333, 0.0, 0.164], ["Si", 0.1667, 0.1667, 0.164], ["Si", 0.3333, 0.5, 0.164], ["Si", 0.5, 0.8333, 0.164], ["Si", 0.5, 0.3333, 0.164], ["Si", 0.6667, 0.6667, 0.164], ["Si", 0.8333, 0.0, 0.164], ["Si", 0.6667, 0.1667, 0.164], ["Si", 0.8333, 0.5, 0.164], ["Si", 0.0, 0.8333, 0.164], ["Si", 0.0, 0.3333, 0.164], ["C", 1.0, 0.5, 0.1775], ["C", 0.1667, 0.8333, 0.1775], ["C", 0.0, 0.0, 0.1775], ["C", 0.1667, 0.3333, 0.1775], ["C", 0.3333, 0.6667, 0.1775], ["C", 0.3333, 0.1667, 0.1775], ["C", 0.5, 0.5, 0.1775], ["C", 0.6667, 0.8333, 0.1775], ["C", 0.5, 1.0, 0.1775], ["C", 0.6667, 0.3333, 0.1775], ["C", 0.8333, 0.6667, 0.1775], ["C", 0.8333, 0.1667, 0.1775], ["Si", 1.0, 0.5, 0.2186], ["Si", 0.1667, 0.8333, 0.2186], ["Si", 0.0, 0.0, 0.2186], ["Si", 0.1667, 0.3333, 0.2186], ["Si", 0.3333, 0.6667, 0.2186], ["Si", 0.3333, 0.1667, 0.2186], ["Si", 0.5, 0.5, 0.2186], ["Si", 0.6667, 0.8333, 0.2186], ["Si", 0.5, 1.0, 0.2186], ["Si", 0.6667, 0.3333, 0.2186], ["Si", 0.8333, 0.6667, 0.2186], ["Si", 0.8333, 0.1667, 0.2186], ["C", 0.1667, 0.6667, 0.2323], ["C", 0.3333, 0.0, 0.2323], ["C", 0.1667, 0.1667, 0.2323], ["C", 0.3333, 0.5, 0.2323], ["C", 0.5, 0.8333, 0.2323], ["C", 0.5, 0.3333, 0.2323], ["C", 0.6667, 0.6667, 0.2323], ["C", 0.8333, 0.0, 0.2323], ["C", 0.6667, 0.1667, 0.2323], ["C", 0.8333, 0.5, 0.2323], ["C", 0.0, 0.8333, 0.2323], ["C", 0.0, 0.3333, 0.2323], ["H", 0.1667, 0.6667, 0.2555], ["H", 0.3333, 0.0, 0.2555], ["H", 0.1667, 0.1667, 0.2555], ["H", 0.3333, 0.5, 0.2555], ["H", 0.5, 0.8333, 0.2555], ["H", 0.5, 0.3333, 0.2555], ["H", 0.6667, 0.6667, 0.2555], ["H", 0.8333, 0.0, 0.2555], ["H", 0.6667, 0.1667, 0.2555], ["H", 0.8333, 0.5, 0.2555], ["H", 0.0, 0.8333, 0.2555], ["H", 0.0, 0.3333, 0.2555], ["O", 0.8286, 0.1525, 0.6273], ["O", 0.6668, 0.8287, 0.7739], ["O", 0.5081, 0.8809, 0.6749], ["Si", 0.5502, 0.5447, 0.6684], ["O", 0.6961, 0.5061, 0.9081], ["O", 0.6451, 0.0458, 0.9225], ["O", 0.7426, 0.2299, 0.6702], ["Si", 0.3548, 0.3364, 0.83], ["O", 0.9143, 0.5746, 0.7809], ["Si", 0.8298, 0.1095, 0.7187], ["O", 0.1481, 0.8616, 0.6298], ["O", 0.6777, 0.8619, 0.9596], ["Si", 0.5097, 0.0635, 0.9335], ["Si", 0.6826, 0.1599, 0.7725], ["O", 0.9989, 0.4792, 0.9671], ["O", 0.4258, 0.3089, 0.7433], ["O", 0.1468, 0.5915, 0.7937], ["Si", 0.3399, 0.7503, 0.9291], ["O", 0.8778, 0.0575, 0.7943], ["Si", 0.4127, 0.216, 0.7714], ["O", 0.4605, 0.7392, 0.7282], ["O", 0.2024, 0.2446, 0.8478], ["O", 0.5371, 0.7957, 0.8181], ["Nb", 0.6236, 0.4209, 0.9437], ["O", 0.7598, 0.5816, 0.8563], ["Si", 0.706, 0.9342, 0.8044], ["O", 0.1548, 0.853, 0.965], ["O", 0.3268, 0.6965, 0.963], ["O", 0.6731, 0.8681, 0.6309], ["O", 0.7647, 0.9137, 0.8996], ["O", 0.1531, 0.8771, 0.8106], ["Si", 0.0629, 0.8958, 0.8884], ["O", 0.5353, 0.422, 0.6926], ["Si", 0.0795, 0.2889, 0.8553], ["O", 0.6368, 0.0438, 0.7978], ["O", 0.8534, 0.6745, 0.6289], ["O", 0.927, 0.4975, 0.889], ["O", 0.7079, 0.1192, 0.7406], ["O", 0.9619, 0.274, 0.7134], ["O", 0.3508, 0.2651, 0.7987], ["O", 0.0609, 0.5097, 0.7416], ["O", 0.5234, 0.0269, 0.6297], ["O", 0.2502, 0.665, 0.6892], ["O", 0.6886, 0.3287, 0.9689], ["O", 0.5798, 0.2404, 0.7756], ["Si", 0.067, 0.486, 0.8989], ["Si", 0.7438, 0.4359, 0.7733], ["O", 0.5245, 0.2196, 0.9263], ["O", 0.1608, 0.0699, 0.6714], ["O", 0.3288, 0.0439, 0.7685], ["Si", 0.351, 0.6144, 0.7051], ["O", 0.0264, 0.337, 0.8256], ["Nb", 0.3587, 0.6507, 0.8135], ["O", 0.7582, 0.9376, 0.8395], ["O", 0.2973, 0.1364, 0.9651], ["O", 0.1634, 0.301, 0.6327], ["O", 0.8555, 0.1902, 0.9667], ["O", 0.9977, 0.7918, 0.6782], ["O", 0.0017, 0.3475, 0.9202], ["O", 0.7738, 0.0186, 0.6899], ["Si", 0.6675, 0.4469, 0.8345], ["Si", 0.0927, 0.3759, 0.7348], ["O", 0.0186, 0.6252, 0.8386], ["O", 0.7102, 0.4501, 0.74], ["Si", 0.1644, 0.9268, 0.7769], ["O", 0.1446, 0.997, 0.9162], ["O", 0.0133, 0.9974, 0.9649], ["O", 0.3971, 0.6115, 0.7761], ["O", 0.1934, 0.6341, 0.9127], ["Nb", 0.9526, 0.4557, 0.8166], ["O", 0.1742, 0.8745, 0.868], ["Si", 0.8529, 0.6643, 0.6638], ["O", 0.9559, 0.456, 0.6316], ["Si", 0.5378, 0.703, 0.7546], ["O", 0.5007, 0.3546, 0.8456], ["O", 0.5155, 0.4997, 0.6344], ["O", 0.9373, 0.1643, 0.8709], ["O", 0.1317, 0.7886, 0.7565], ["O", 0.7822, 0.603, 0.9641], ["O", 0.1413, 0.3323, 0.9661], ["Si", 0.341, 0.7955, 0.6655], ["O", 0.8955, 0.0279, 0.7377], ["O", 0.5846, 0.5939, 0.7406], ["O", 0.8214, 0.3267, 0.7804], ["O", 0.674, 0.3477, 0.629], ["O", 0.3676, 0.495, 0.8306], ["Si", 0.6507, 0.8958, 0.9251], ["O", 0.493, 0.4658, 0.9632], ["Si", 0.1624, 0.1507, 0.6412], ["Si", 0.8499, 0.9866, 0.8688], ["O", 0.7136, 0.6747, 0.6741], ["O", 0.4893, 0.7599, 0.9175], ["O", 0.9394, 0.7407, 0.9006], ["O", 0.0832, 0.2711, 0.7625], ["O", 0.6676, 0.4816, 0.7998], ["Si", 0.0731, 0.6232, 0.7649], ["O", 0.2539, 0.4585, 0.7216], ["O", 0.1407, 0.4393, 0.8733], ["O", 0.767, 0.3677, 0.8349], ["O", 0.3627, 0.9128, 0.9236], ["O", 0.2863, 0.9076, 0.675], ["Si", 0.1476, 0.912, 0.6634], ["O", 0.9827, 0.954, 0.8677], ["O", 0.4371, 0.5894, 0.6795], ["O", 0.2933, 0.7561, 0.8381], ["O", 0.0119, 0.0204, 0.6272], ["O", 0.075, 0.0088, 0.7725], ["O", 0.5058, 0.0348, 0.9681], ["Nb", 0.6774, 0.0273, 0.6552], ["Si", 0.1538, 0.995, 0.951], ["Si", 0.1642, 0.7911, 0.8383], ["O", 0.3152, 0.1728, 0.6281], ["Si", 0.9974, 0.3346, 0.9544], ["O", 0.8302, 0.5084, 0.6736], ["Si", 0.8367, 0.5832, 0.8872], ["Si", 0.9845, 0.0922, 0.7672], ["O", 0.3216, 0.7167, 0.6336], ["Si", 0.8044, 0.3772, 0.6517], ["Si", 0.5629, 0.4451, 0.7269]]}, "structure_after_r2scan": {"lattice_angstrom": [[9.228, 5.328, 0.0], [-9.228, 5.328, 0.0], [0.0, 0.0, 46.069]], "sites_fractional": [["Si", 0.9922, 0.4923, 0.5963], ["Si", 0.1634, 0.8394, 0.5951], ["Si", 0.999, 0.0021, 0.5918], ["Si", 0.1667, 0.3304, 0.5965], ["Si", 0.3316, 0.678, 0.5987], ["Si", 0.3342, 0.1688, 0.5926], ["Si", 0.5048, 0.5007, 0.5981], ["Si", 0.6686, 0.8396, 0.5955], ["Si", 0.505, 0.0066, 0.5946], ["Si", 0.6685, 0.335, 0.5937], ["Si", 0.8371, 0.6688, 0.594], ["Si", 0.8344, 0.1652, 0.5924], ["C", 0.1616, 0.6667, 0.5839], ["C", 0.3347, 0.0012, 0.5813], ["C", 0.1679, 0.1697, 0.5793], ["C", 0.3352, 0.5052, 0.5862], ["C", 0.4988, 0.835, 0.582], ["C", 0.5016, 0.3366, 0.5815], ["C", 0.6671, 0.6686, 0.5832], ["C", 0.8326, 0.9991, 0.5793], ["C", 0.6691, 0.1702, 0.5798], ["C", 0.834, 0.5013, 0.5805], ["C", 0.9992, 0.8353, 0.5799], ["C", 0.0037, 0.3341, 0.5815], ["Si", 0.1655, 0.6663, 0.5414], ["Si", 0.3336, 0.9998, 0.5403], ["Si", 0.1666, 0.1676, 0.5395], ["Si", 0.3338, 0.5013, 0.542], ["Si", 0.4994, 0.8331, 0.5409], ["Si", 0.5005, 0.3344, 0.5404], ["Si", 0.6662, 0.6668, 0.5411], ["Si", 0.8327, 0.9993, 0.5394], ["Si", 0.6668, 0.1671, 0.5397], ["Si", 0.8338, 0.5001, 0.5401], ["Si", 0.9998, 0.8333, 0.5397], ["Si", 0.0013, 0.3336, 0.5405], ["C", 0.1667, 0.5, 0.5267], ["C", 0.3333, 0.8333, 0.5267], ["C", 0.1667, 1.0, 0.5267], ["C", 0.3333, 0.3333, 0.5267], ["C", 0.5, 0.6667, 0.5267], ["C", 0.5, 0.1667, 0.5267], ["C", 0.6667, 0.5, 0.5267], ["C", 0.8333, 0.8333, 0.5267], ["C", 0.6667, 1.0, 0.5267], ["C", 0.8333, 0.3333, 0.5267], ["C", 0.0, 0.6667, 0.5267], ["C", 0.0, 0.1667, 0.5267], ["Si", 0.1667, 0.5, 0.4855], ["Si", 0.3333, 0.8333, 0.4855], ["Si", 0.1667, 1.0, 0.4855], ["Si", 0.3333, 0.3333, 0.4855], ["Si", 0.5, 0.6667, 0.4855], ["Si", 0.5, 0.1667, 0.4855], ["Si", 0.6667, 0.5, 0.4855], ["Si", 0.8333, 0.8333, 0.4855], ["Si", 0.6667, 1.0, 0.4855], ["Si", 0.8333, 0.3333, 0.4855], ["Si", 0.0, 0.6667, 0.4855], ["Si", 0.0, 0.1667, 0.4855], ["C", 0.1667, 0.6667, 0.4719], ["C", 0.3333, 0.0, 0.4719], ["C", 0.1667, 0.1667, 0.4719], ["C", 0.3333, 0.5, 0.4719], ["C", 0.5, 0.8333, 0.4719], ["C", 0.5, 0.3333, 0.4719], ["C", 0.6667, 0.6667, 0.4719], ["C", 0.8333, 0.0, 0.4719], ["C", 0.6667, 0.1667, 0.4719], ["C", 0.8333, 0.5, 0.4719], ["C", 0.0, 0.8333, 0.4719], ["C", 0.0, 0.3333, 0.4719], ["Si", 0.1667, 0.6667, 0.4309], ["Si", 0.3333, 0.0, 0.4309], ["Si", 0.1667, 0.1667, 0.4309], ["Si", 0.3333, 0.5, 0.4309], ["Si", 0.5, 0.8333, 0.4309], ["Si", 0.5, 0.3333, 0.4309], ["Si", 0.6667, 0.6667, 0.4309], ["Si", 0.8333, 0.0, 0.4309], ["Si", 0.6667, 0.1667, 0.4309], ["Si", 0.8333, 0.5, 0.4309], ["Si", 0.0, 0.8333, 0.4309], ["Si", 0.0, 0.3333, 0.4309], ["C", 1.0, 0.5, 0.4173], ["C", 0.1667, 0.8333, 0.4173], ["C", 0.0, 0.0, 0.4173], ["C", 0.1667, 0.3333, 0.4173], ["C", 0.3333, 0.6667, 0.4173], ["C", 0.3333, 0.1667, 0.4173], ["C", 0.5, 0.5, 0.4173], ["C", 0.6667, 0.8333, 0.4173], ["C", 0.5, 1.0, 0.4173], ["C", 0.6667, 0.3333, 0.4173], ["C", 0.8333, 0.6667, 0.4173], ["C", 0.8333, 0.1667, 0.4173], ["Si", 1.0, 0.5, 0.3762], ["Si", 0.1667, 0.8333, 0.3762], ["Si", 0.0, 0.0, 0.3762], ["Si", 0.1667, 0.3333, 0.3762], ["Si", 0.3333, 0.6667, 0.3762], ["Si", 0.3333, 0.1667, 0.3762], ["Si", 0.5, 0.5, 0.3762], ["Si", 0.6667, 0.8333, 0.3762], ["Si", 0.5, 1.0, 0.3762], ["Si", 0.6667, 0.3333, 0.3762], ["Si", 0.8333, 0.6667, 0.3762], ["Si", 0.8333, 0.1667, 0.3762], ["C", 0.1667, 0.6667, 0.3625], ["C", 0.3333, 0.0, 0.3625], ["C", 0.1667, 0.1667, 0.3625], ["C", 0.3333, 0.5, 0.3625], ["C", 0.5, 0.8333, 0.3625], ["C", 0.5, 0.3333, 0.3625], ["C", 0.6667, 0.6667, 0.3625], ["C", 0.8333, 0.0, 0.3625], ["C", 0.6667, 0.1667, 0.3625], ["C", 0.8333, 0.5, 0.3625], ["C", 0.0, 0.8333, 0.3625], ["C", 0.0, 0.3333, 0.3625], ["H", 0.1667, 0.6667, 0.3393], ["H", 0.3333, 0.0, 0.3393], ["H", 0.1667, 0.1667, 0.3393], ["H", 0.3333, 0.5, 0.3393], ["H", 0.5, 0.8333, 0.3393], ["H", 0.5, 0.3333, 0.3393], ["H", 0.6667, 0.6667, 0.3393], ["H", 0.8333, 0.0, 0.3393], ["H", 0.6667, 0.1667, 0.3393], ["H", 0.8333, 0.5, 0.3393], ["H", 0.0, 0.8333, 0.3393], ["H", 0.0, 0.3333, 0.3393], ["Si", 0.9993, 0.4967, 0.0017], ["Si", 0.1625, 0.8317, 0.0002], ["Si", 0.9988, 0.9967, 0.9999], ["Si", 0.1647, 0.331, 0.0016], ["Si", 0.3326, 0.6711, 0.9979], ["Si", 0.3277, 0.1597, 0.0003], ["Si", 0.4969, 0.4934, 0.9985], ["Si", 0.668, 0.837, 0.9959], ["Si", 0.4999, 0.003, 0.0016], ["Si", 0.6705, 0.3285, 0.0038], ["Si", 0.8236, 0.6532, 0.998], ["Si", 0.8353, 0.1668, 0.0017], ["C", 0.1661, 0.6667, 0.0129], ["C", 0.3302, 0.9966, 0.0145], ["C", 0.165, 0.1645, 0.0141], ["C", 0.3338, 0.5014, 0.0116], ["C", 0.5013, 0.8337, 0.0119], ["C", 0.4982, 0.3284, 0.0132], ["C", 0.6627, 0.6659, 0.0108], ["C", 0.8325, 0.9972, 0.0124], ["C", 0.6683, 0.163, 0.0157], ["C", 0.8345, 0.4986, 0.0149], ["C", 0.9924, 0.8259, 0.0127], ["C", 0.0003, 0.3322, 0.0159], ["Si", 0.1668, 0.6671, 0.0544], ["Si", 0.3325, 0.9993, 0.055], ["Si", 0.1661, 0.166, 0.0549], ["Si", 0.334, 0.501, 0.0539], ["Si", 0.5006, 0.8329, 0.0539], ["Si", 0.4989, 0.3321, 0.0547], ["Si", 0.6659, 0.6671, 0.0534], ["Si", 0.8329, 0.9988, 0.0542], ["Si", 0.6673, 0.1659, 0.0557], ["Si", 0.8342, 0.5007, 0.0553], ["Si", 0.9977, 0.8311, 0.0541], ["Si", 0.9998, 0.333, 0.0557], ["C", 0.1667, 0.5, 0.0682], ["C", 0.3333, 0.8333, 0.0682], ["C", 0.1667, 1.0, 0.0682], ["C", 0.3333, 0.3333, 0.0682], ["C", 0.5, 0.6667, 0.0682], ["C", 0.5, 0.1667, 0.0682], ["C", 0.6667, 0.5, 0.0682], ["C", 0.8333, 0.8333, 0.0682], ["C", 0.6667, 1.0, 0.0682], ["C", 0.8333, 0.3333, 0.0682], ["C", 0.0, 0.6667, 0.0682], ["C", 0.0, 0.1667, 0.0682], ["Si", 0.1667, 0.5, 0.1093], ["Si", 0.3333, 0.8333, 0.1093], ["Si", 0.1667, 1.0, 0.1093], ["Si", 0.3333, 0.3333, 0.1093], ["Si", 0.5, 0.6667, 0.1093], ["Si", 0.5, 0.1667, 0.1093], ["Si", 0.6667, 0.5, 0.1093], ["Si", 0.8333, 0.8333, 0.1093], ["Si", 0.6667, 1.0, 0.1093], ["Si", 0.8333, 0.3333, 0.1093], ["Si", 0.0, 0.6667, 0.1093], ["Si", 0.0, 0.1667, 0.1093], ["C", 0.1667, 0.6667, 0.123], ["C", 0.3333, 0.0, 0.123], ["C", 0.1667, 0.1667, 0.123], ["C", 0.3333, 0.5, 0.123], ["C", 0.5, 0.8333, 0.123], ["C", 0.5, 0.3333, 0.123], ["C", 0.6667, 0.6667, 0.123], ["C", 0.8333, 0.0, 0.123], ["C", 0.6667, 0.1667, 0.123], ["C", 0.8333, 0.5, 0.123], ["C", 0.0, 0.8333, 0.123], ["C", 0.0, 0.3333, 0.123], ["Si", 0.1667, 0.6667, 0.164], ["Si", 0.3333, 0.0, 0.164], ["Si", 0.1667, 0.1667, 0.164], ["Si", 0.3333, 0.5, 0.164], ["Si", 0.5, 0.8333, 0.164], ["Si", 0.5, 0.3333, 0.164], ["Si", 0.6667, 0.6667, 0.164], ["Si", 0.8333, 0.0, 0.164], ["Si", 0.6667, 0.1667, 0.164], ["Si", 0.8333, 0.5, 0.164], ["Si", 0.0, 0.8333, 0.164], ["Si", 0.0, 0.3333, 0.164], ["C", 1.0, 0.5, 0.1775], ["C", 0.1667, 0.8333, 0.1775], ["C", 0.0, 0.0, 0.1775], ["C", 0.1667, 0.3333, 0.1775], ["C", 0.3333, 0.6667, 0.1775], ["C", 0.3333, 0.1667, 0.1775], ["C", 0.5, 0.5, 0.1775], ["C", 0.6667, 0.8333, 0.1775], ["C", 0.5, 1.0, 0.1775], ["C", 0.6667, 0.3333, 0.1775], ["C", 0.8333, 0.6667, 0.1775], ["C", 0.8333, 0.1667, 0.1775], ["Si", 1.0, 0.5, 0.2186], ["Si", 0.1667, 0.8333, 0.2186], ["Si", 0.0, 0.0, 0.2186], ["Si", 0.1667, 0.3333, 0.2186], ["Si", 0.3333, 0.6667, 0.2186], ["Si", 0.3333, 0.1667, 0.2186], ["Si", 0.5, 0.5, 0.2186], ["Si", 0.6667, 0.8333, 0.2186], ["Si", 0.5, 1.0, 0.2186], ["Si", 0.6667, 0.3333, 0.2186], ["Si", 0.8333, 0.6667, 0.2186], ["Si", 0.8333, 0.1667, 0.2186], ["C", 0.1667, 0.6667, 0.2323], ["C", 0.3333, 0.0, 0.2323], ["C", 0.1667, 0.1667, 0.2323], ["C", 0.3333, 0.5, 0.2323], ["C", 0.5, 0.8333, 0.2323], ["C", 0.5, 0.3333, 0.2323], ["C", 0.6667, 0.6667, 0.2323], ["C", 0.8333, 0.0, 0.2323], ["C", 0.6667, 0.1667, 0.2323], ["C", 0.8333, 0.5, 0.2323], ["C", 0.0, 0.8333, 0.2323], ["C", 0.0, 0.3333, 0.2323], ["H", 0.1667, 0.6667, 0.2555], ["H", 0.3333, 0.0, 0.2555], ["H", 0.1667, 0.1667, 0.2555], ["H", 0.3333, 0.5, 0.2555], ["H", 0.5, 0.8333, 0.2555], ["H", 0.5, 0.3333, 0.2555], ["H", 0.6667, 0.6667, 0.2555], ["H", 0.8333, 0.0, 0.2555], ["H", 0.6667, 0.1667, 0.2555], ["H", 0.8333, 0.5, 0.2555], ["H", 0.0, 0.8333, 0.2555], ["H", 0.0, 0.3333, 0.2555], ["O", 0.8285, 0.1509, 0.627], ["O", 0.6862, 0.8182, 0.7729], ["O", 0.511, 0.876, 0.6751], ["Si", 0.5541, 0.5309, 0.668], ["O", 0.709, 0.4963, 0.9077], ["O", 0.6505, 0.0406, 0.9217], ["O", 0.7488, 0.2263, 0.6704], ["Si", 0.3719, 0.3195, 0.8304], ["O", 0.93, 0.5583, 0.7815], ["Si", 0.8457, 0.095, 0.7171], ["O", 0.152, 0.8609, 0.6297], ["O", 0.6822, 0.8586, 0.9597], ["Si", 0.5159, 0.0601, 0.933], ["Si", 0.7033, 0.1459, 0.7725], ["O", 0.001, 0.4753, 0.9663], ["O", 0.44, 0.2879, 0.7442], ["O", 0.1573, 0.5637, 0.7937], ["Si", 0.3478, 0.7459, 0.9289], ["O", 0.8999, 0.0363, 0.7933], ["Si", 0.4296, 0.1953, 0.7722], ["O", 0.4872, 0.7302, 0.7258], ["O", 0.2229, 0.2325, 0.8494], ["O", 0.5677, 0.7728, 0.8188], ["Nb", 0.6288, 0.4201, 0.9438], ["O", 0.7822, 0.5736, 0.8559], ["Si", 0.7284, 0.9213, 0.8043], ["O", 0.1581, 0.8502, 0.9646], ["O", 0.3298, 0.6907, 0.9626], ["O", 0.675, 0.8661, 0.6305], ["O", 0.772, 0.9054, 0.9002], ["O", 0.1567, 0.8594, 0.81], ["Si", 0.0766, 0.8823, 0.8884], ["O", 0.5425, 0.4123, 0.6935], ["Si", 0.0993, 0.2758, 0.8569], ["O", 0.6565, 0.0273, 0.7973], ["O", 0.8559, 0.6718, 0.6288], ["O", 0.9387, 0.4816, 0.8879], ["O", 0.7311, 0.1104, 0.7404], ["O", 0.9834, 0.2568, 0.7115], ["O", 0.3668, 0.2397, 0.8001], ["O", 0.0661, 0.4849, 0.7417], ["O", 0.5254, 0.0218, 0.6297], ["O", 0.2605, 0.6575, 0.6903], ["O", 0.6889, 0.3248, 0.9687], ["O", 0.598, 0.2233, 0.7758], ["Si", 0.081, 0.4763, 0.8987], ["Si", 0.7597, 0.4211, 0.7737], ["O", 0.5296, 0.2151, 0.9254], ["O", 0.1656, 0.0669, 0.6711], ["O", 0.3468, 0.0231, 0.7693], ["Si", 0.3637, 0.6055, 0.7045], ["O", 0.0391, 0.3138, 0.8268], ["Nb", 0.3824, 0.6429, 0.8137], ["O", 0.7805, 0.9427, 0.8398], ["O", 0.3001, 0.1344, 0.9647], ["O", 0.1643, 0.2974, 0.6326], ["O", 0.8579, 0.187, 0.9662], ["O", 0.999, 0.789, 0.6779], ["O", 0.0141, 0.34, 0.9203], ["O", 0.7806, 0.0079, 0.6884], ["Si", 0.6867, 0.4363, 0.8348], ["Si", 0.1076, 0.3587, 0.7341], ["O", 0.0455, 0.6106, 0.839], ["O", 0.7234, 0.4363, 0.7405], ["Si", 0.1797, 0.9069, 0.7761], ["O", 0.1528, 0.9903, 0.9157], ["O", 0.0168, 0.9953, 0.9642], ["O", 0.411, 0.6252, 0.775], ["O", 0.2058, 0.6289, 0.9112], ["Nb", 0.9714, 0.438, 0.8177], ["O", 0.1885, 0.8647, 0.8671], ["Si", 0.8556, 0.6597, 0.6635], ["O", 0.959, 0.4536, 0.6312], ["Si", 0.5559, 0.6957, 0.7537], ["O", 0.5204, 0.3463, 0.8463], ["O", 0.5221, 0.491, 0.6339], ["O", 0.9626, 0.1523, 0.8738], ["O", 0.1519, 0.7673, 0.7567], ["O", 0.784, 0.6008, 0.9636], ["O", 0.1454, 0.3294, 0.9662], ["Si", 0.344, 0.7879, 0.6659], ["O", 0.909, 0.0095, 0.7358], ["O", 0.5898, 0.5721, 0.7432], ["O", 0.8392, 0.312, 0.781], ["O", 0.6777, 0.3418, 0.6289], ["O", 0.3783, 0.4738, 0.8269], ["Si", 0.6575, 0.8917, 0.9253], ["O", 0.4945, 0.4625, 0.9625], ["Si", 0.1644, 0.1477, 0.641], ["Si", 0.8638, 0.9762, 0.8701], ["O", 0.7141, 0.6655, 0.6744], ["O", 0.497, 0.7553, 0.9171], ["O", 0.9609, 0.7256, 0.9012], ["O", 0.0993, 0.2506, 0.7609], ["O", 0.6828, 0.4665, 0.8001], ["Si", 0.0869, 0.601, 0.7653], ["O", 0.2711, 0.4521, 0.7224], ["O", 0.1584, 0.43, 0.8736], ["O", 0.7838, 0.3549, 0.8349], ["O", 0.3698, 0.9076, 0.9228], ["O", 0.2836, 0.8951, 0.6755], ["Si", 0.1502, 0.9078, 0.6632], ["O", 0.9854, 0.9282, 0.8678], ["O", 0.4347, 0.5697, 0.6778], ["O", 0.3221, 0.7638, 0.8341], ["O", 0.014, 0.0181, 0.6271], ["O", 0.0921, 0.9878, 0.7685], ["O", 0.51, 0.0296, 0.9674], ["Nb", 0.679, 0.0234, 0.6544], ["Si", 0.1577, 0.9923, 0.9508], ["Si", 0.1817, 0.781, 0.8375], ["O", 0.3165, 0.1705, 0.6277], ["Si", 0.0019, 0.3306, 0.9545], ["O", 0.8349, 0.5044, 0.6733], ["Si", 0.852, 0.5707, 0.8875], ["Si", 0.0009, 0.0714, 0.765], ["O", 0.3219, 0.7104, 0.6339], ["Si", 0.8088, 0.3725, 0.6514], ["Si", 0.5735, 0.4286, 0.7278]]}, "definitions": "The barrier for holes is the channel's valence edge less the insulator's, and that for electrons is the insulator's conduction edge less the channel's. By our own rule, the glass's valence edge passes over one filled level for every 20 anions, which in oxides usually puts it 0.2 to 0.7 eV under the highest, and with nitrogen can put it further. Its conduction edge passes over up to as many empty levels that are spread over fewer than ten atoms.", "run_times": ["r²SCAN and HSE06 on the channel's crystal (8 atoms): 8 s on 16 vCPUs (Intel Xeon).", "melt, quench and vibrations of the glass with PET-MAD, 6 runs (113 atoms): 2,603 to 3,051 s each on 4 vCPUs (AMD EPYC).", "r²SCAN relaxation of the glass in the DFT code, 6 runs (113 atoms): 96 to 999 s each on 16 vCPUs (AMD EPYC, Intel Xeon).", "levels of the glass in the DFT code, once with HSE06 and twice with dielectric-dependent PBE0, 6 runs (113 atoms): 192 to 512 s each on 16 vCPUs (AMD EPYC, Intel Xeon).", "melt and quench of the insulator on the channel with PET-MAD, 10 runs (287 atoms): 746 to 1,639 s each on 16 vCPUs (AMD EPYC, Intel Xeon).", "r²SCAN relaxation of the stack in the DFT code, 10 runs (383 atoms): 158 to 807 s each on 16 vCPUs (AMD EPYC, Intel Xeon)."]}